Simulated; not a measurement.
{"material": "amorphous Si₉₁Mg₉ oxynitride with 82% N", "family": "silicate glasses and oxynitrides", "design": {"base": "Si", "second": "Mg", "second_percent": 9, "third": null, "third_percent": 0, "fourth": null, "fourth_percent": 0, "nitrogen": 82}, "nominal_atomic_percent": {"Mg": 3.82, "N": 47.17, "O": 10.36, "Si": 38.65}, "method": "One cell of this glass, which learned potentials quenched from the melt and DFT then relaxed. One cell's values scatter about the glass's. Springs kept the hot anions from pairing. So fast a quench leaves more disorder than a real glass has, and the composition may really crystallise or unmix. VASP then calculated the cells in r²SCAN+rVV10 at one k-point, without spin. A cell counts as relaxed if no force is over 0.15 eV/Å. A learned potential proposes how the ions follow a strain or a field, and directions in which it slides are pinned. That can leave one cell's modulus a fifth too high. The moduli are Voigt's averages, an upper bound. Neighbours are counted within 1.32 times the cation's usual distance to its three nearest anions, and their means are over the cations. The mean bond length averages each kind of bond's median. The formation energy is from the elements' crystals and molecules, whose runs had their own cutoff and k-meshes, with no correction. The electrons' responses are plain r²SCAN's. The spectrum is of independent electrons on a finer mesh, with the empty bands raised by HSE06's shift. Tauc's line is fitted where α is 30,000 to 200,000 per cm, and no gap is given where it ends well below the cells' lowest transitions. The index is at 633 nm, from ε∞ in a finite field, with that spectrum's dispersion.", "check_against_measurements": {"summary": "Against measurements on dense films and bulk glasses of oxides and oxynitrides, this method's mean error, and its root-mean-square error in a change, were: density 1% low and 5% (45 cases); Young's modulus 18% low and 21% (29 cases); index 1% high and 3% (34 cases); dielectric constant κ 3% low and 37% (76 cases); Tauc gap 13% low and 23% (31 cases, and 1 with no value). Over amorphous materials of all sorts, they were 1% high and 2% for 50 bond lengths, and 1% high and 13% for 53 coordination numbers. No formation energy or thermal conductivity was compared.", "properties": {"density": {"bar": "met", "least_change_taken_as_resolved": "12%"}, "Young's modulus": {"bar": "missed, with an error in a change of 21% (23% among films), against a bar of 11% and 64% for predicting no change", "least_change_taken_as_resolved": "26%"}, "refractive index": {"bar": "missed, with an error in a change of 4.1% among films, against a bar of 3.5% and 19% for predicting no change", "least_change_taken_as_resolved": "7%"}, "dielectric constant κ": {"bar": "missed, with an error in a change of 37% (45% among films), against a bar of 15% and 90% for predicting no change", "least_change_taken_as_resolved": "45%"}, "Tauc gap": {"bar": "missed, with an error in a change of 23%, against a bar of 9% and 39% for predicting no change", "least_change_taken_as_resolved": "26%"}, "mean bond length": {"bar": "missed, with an error in a change of 2.7% among films, against a bar of 2% and 22% for predicting no change", "least_change_taken_as_resolved": "4%"}, "mean coordination number": {"bar": "missed, with an error in a change of 13% (15% among films), against a bar of 10% and 69% for predicting no change", "least_change_taken_as_resolved": "17%"}}}, "atoms_in_the_cell": {"Mg": 4, "N": 48, "O": 10, "Si": 39}, "density_g_per_cm3": 2.974, "youngs_modulus_gpa": 222.243, "mean_coordination": 4.14, "mean_bond_length_angstrom": 1.78, "formation_energy_ev_per_atom": -1.369, "static_dielectric_constant": 8.755, "refractive_index": 1.962, "tauc_gap_ev": 4.664, "bulk_modulus_gpa": 150.771, "shear_modulus_gpa": 88.591, "electronic_dielectric_constant": 3.748, "hse06_gap_between_levels_at_gamma_ev": 4.34, "failures": [], "structure_from_the_learned_potential": {"cubic_cell_side_angstrom": 10.419, "positions_angstrom": {"Mg": [[6.56, 6.246, 1.494], [2.155, 8.258, 1.493], [5.248, 9.336, 8.404], [6.563, 7.629, 5.806]], "N": [[9.749, 9.282, 8.814], [8.787, 2.636, 9.381], [4.821, 0.517, 5.572], [6.257, 5.471, 4.57], [7.549, 6.724, 7.58], [0.032, 7.315, 1.144], [2.867, 3.888, 1.721], [4.427, 5.535, 6.549], [5.62, 4.272, 2.272], [7.123, 9.762, 7.843], [2.896, 6.772, 8.414], [0.149, 7.81, 4.05], [0.414, 6.843, 9.154], [3.703, 9.583, 2.324], [0.447, 4.351, 0.112], [0.897, 2.892, 8.066], [8.215, 6.56, 2.77], [7.798, 7.944, 10.155], [8.853, 9.205, 2.303], [8.904, 5.961, 5.432], [7.518, 1.369, 6.019], [4.689, 6.733, 2.524], [5.475, 8.625, 4.428], [7.757, 0.044, 0.026], [1.502, 5.304, 6.538], [1.13, 10.333, 2.525], [9.697, 0.299, 6.625], [6.396, 1.636, 3.278], [0.819, 3.343, 2.848], [5.29, 2.858, 5.822], [4.797, 0.118, 9.917], [3.444, 4.527, 4.269], [9.665, 4.694, 7.837], [3.075, 1.792, 3.822], [1.747, 1.84, 0.241], [10.113, 3.104, 5.488], [7.4, 2.75, 0.947], [2.607, 9.535, 4.797], [9.441, 1.305, 3.925], [9.803, 1.127, 1.255], [0.692, 8.093, 6.612], [6.188, 2.515, 8.749], [7.153, 4.158, 6.806], [5.304, 7.085, 9.025], [5.989, 8.875, 1.576], [8.264, 8.729, 5.515], [8.282, 3.824, 3.438], [4.492, 8.421, 6.827]], "O": [[4.734, 2.608, 0.427], [3.588, 2.011, 8.502], [2.325, 6.38, 0.587], [2.491, 2.098, 6.323], [2.672, 6.975, 4.974], [7.192, 5.158, 9.932], [4.438, 5.228, 10.405], [1.141, 9.438, 0.108], [3.725, 8.237, 0.21], [1.666, 0.157, 7.904]], "Si": [[2.529, 3.367, 3.297], [4.587, 9.55, 0.787], [1.391, 3.246, 1.102], [2.631, 0.12, 3.352], [6.147, 1.407, 4.842], [9.517, 7.624, 2.592], [7.28, 3.465, 9.812], [8.478, 1.556, 0.328], [5.004, 8.348, 2.903], [8.066, 10.04, 6.519], [3.79, 1.871, 5.42], [1.578, 8.174, 4.987], [8.355, 5.386, 7.01], [4.804, 1.725, 9.525], [0.004, 8.269, 10.023], [2.126, 1.754, 7.904], [7.991, 5.442, 4.011], [4.31, 9.294, 5.408], [7.57, 9.157, 1.116], [6.899, 3.033, 2.551], [5.727, 4.588, 5.932], [4.896, 5.357, 3.43], [9.488, 7.621, 5.421], [9.799, 0.204, 2.7], [3.719, 6.683, 9.985], [9.813, 3.033, 3.725], [0.963, 0.542, 0.843], [9.341, 1.57, 5.595], [6.974, 6.709, 9.132], [2.951, 5.487, 5.6], [10.149, 3.6, 9.105], [6.616, 2.573, 7.105], [0.783, 6.013, 0.205], [4.367, 6.938, 7.571], [1.352, 6.683, 7.721], [8.073, 9.404, 9.143], [0.331, 9.738, 7.502], [4.382, 4.018, 1.056], [0.421, 3.973, 6.785]]}}, "structure_relaxed_by_dft": {"cubic_cell_side_angstrom": 10.418, "positions_angstrom": {"Mg": [[6.557, 6.237, 1.488], [2.163, 8.247, 1.499], [5.254, 9.33, 8.401], [6.56, 7.628, 5.796]], "N": [[9.76, 9.284, 8.817], [8.779, 2.634, 9.377], [4.81, 0.524, 5.599], [6.262, 5.481, 4.575], [7.536, 6.711, 7.57], [0.038, 7.317, 1.141], [2.869, 3.889, 1.725], [4.427, 5.52, 6.556], [5.623, 4.284, 2.272], [7.127, 9.756, 7.839], [2.895, 6.771, 8.407], [0.148, 7.802, 4.049], [0.419, 6.846, 9.152], [3.696, 9.593, 2.321], [0.444, 4.35, 0.11], [0.889, 2.886, 8.068], [8.207, 6.566, 2.77], [7.786, 7.942, 10.15], [8.853, 9.204, 2.295], [8.91, 5.949, 5.427], [7.518, 1.358, 6.02], [4.693, 6.744, 2.53], [5.489, 8.659, 4.424], [7.759, 0.045, 0.022], [1.51, 5.288, 6.547], [1.118, 10.342, 2.538], [9.699, 0.291, 6.621], [6.386, 1.631, 3.282], [0.819, 3.35, 2.851], [5.285, 2.859, 5.816], [4.792, 0.122, 9.909], [3.447, 4.524, 4.27], [9.67, 4.7, 7.837], [3.074, 1.788, 3.825], [1.748, 1.846, 0.244], [10.113, 3.1, 5.488], [7.394, 2.749, 0.95], [2.61, 9.524, 4.794], [9.431, 1.308, 3.926], [9.799, 1.134, 1.254], [0.69, 8.086, 6.607], [6.183, 2.506, 8.744], [7.162, 4.143, 6.793], [5.3, 7.092, 9.029], [5.986, 8.893, 1.575], [8.269, 8.721, 5.507], [8.275, 3.823, 3.433], [4.508, 8.409, 6.82]], "O": [[4.736, 2.623, 0.418], [3.588, 2.016, 8.494], [2.328, 6.378, 0.585], [2.483, 2.115, 6.322], [2.672, 6.967, 4.993], [7.183, 5.155, 9.929], [4.44, 5.237, 10.406], [1.153, 9.446, 0.125], [3.722, 8.239, 0.215], [1.678, 0.151, 7.888]], "Si": [[2.532, 3.364, 3.299], [4.579, 9.558, 0.783], [1.389, 3.255, 1.104], [2.625, 0.117, 3.355], [6.139, 1.397, 4.849], [9.516, 7.625, 2.587], [7.271, 3.458, 9.811], [8.474, 1.557, 0.326], [5.011, 8.364, 2.904], [8.067, 10.03, 6.513], [3.783, 1.879, 5.422], [1.578, 8.167, 4.987], [8.356, 5.379, 7.004], [4.801, 1.728, 9.521], [0.029, 8.278, 10.022], [2.121, 1.755, 7.906], [7.992, 5.44, 4.007], [4.313, 9.294, 5.414], [7.566, 9.156, 1.111], [6.889, 3.03, 2.555], [5.731, 4.588, 5.934], [4.898, 5.368, 3.437], [9.487, 7.608, 5.42], [9.784, 0.207, 2.699], [3.717, 6.69, 9.981], [9.806, 3.034, 3.724], [0.966, 0.551, 0.856], [9.345, 1.565, 5.596], [6.969, 6.71, 9.123], [2.954, 5.472, 5.608], [10.141, 3.598, 9.105], [6.619, 2.565, 7.103], [0.782, 6.013, 0.202], [4.371, 6.931, 7.571], [1.348, 6.67, 7.719], [8.079, 9.401, 9.14], [0.335, 9.731, 7.498], [4.383, 4.027, 1.058], [0.422, 3.967, 6.784]]}}, "run_times": ["melt and quench on the learned potential PET-MAD-S 1.6 (with VASP's single points, to correct its pressure), 5 runs (99 to 101 atoms): 6,084 to 7,688 s each on 4 vCPUs (AMD EPYC).", "r²SCAN+rVV10 relaxation in VASP, 6 runs (97 to 101 atoms): 164 to 398 s each on 16 vCPUs (AMD EPYC, Intel Xeon).", "r²SCAN response to a field in VASP, 4 runs (97 to 101 atoms): 509 to 838 s each on 16 vCPUs (AMD EPYC, Intel Xeon).", "r²SCAN+rVV10 force constants in VASP, 4 runs (97 to 101 atoms): 297 to 389 s each on 16 vCPUs (AMD EPYC, Intel Xeon).", "r²SCAN+rVV10 elastic constants in VASP, 6 runs (97 to 101 atoms): 520 to 752 s each on 16 vCPUs (AMD EPYC, Intel Xeon).", "HSE06 levels in VASP, 4 runs (97 to 101 atoms): 86 to 117 s each on 16 vCPUs (AMD EPYC, Intel Xeon).", "r²SCAN optical spectrum in VASP, 4 runs (97 to 101 atoms): 307 to 663 s each on 16 vCPUs (AMD EPYC, Intel Xeon).", "melt and quench on the learned potential PET-MAD-S 1.6 (97 atoms): 3,723 s on 4 vCPUs (AMD EPYC)."]}